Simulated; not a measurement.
{"formula": "RbBeAmF6", "space_group": "P2_1/m", "property": "magnetic ground state among collinear orders", "method": {"name": "r²SCAN", "program": "dft", "known_error": "On compounds of Ce, Yb and the actinides in our tests, it told rightly whether a magnet has a net moment or is an antiferromagnet in 29 of 41, and gave moments to 30 of 43 that have no magnetic order."}, "notes": ["The moments are spins alone, and a site's is that within a sphere whose radius is about 0.4 of its atom's shortest bond.", "The values with spin–orbit coupling rest on a further run, with no atom moved and the spins started along c. All the others leave it out.", "Nearly all the compounds of Am from which the hull is built are copies of like elements' compounds, so a missing competing phase is likelier than usual.", "A partly filled 5f shell has several states in r²SCAN, and a calculation can end in one that is up to 0.1 eV per atom above the lowest, with another gap and another ranking of the magnetic orders. In our tests against measurement, r²SCAN bound trivalent americium too weakly, by about 0.8 eV for each Am atom, and tetravalent by 0.4. So it can make americium divalent where it really isn't.", "The moments on americium are the spins alone, without the orbital moment. In trivalent americium, the usual kind, the orbital moment cancels the spin, so americium may really have no moment.", "r²SCAN puts the filled 5f levels of americium too high and the empty ones too low, so the real gap may be much wider than r²SCAN's, as it was by 1.5 to 2 eV in our tests of three dioxides.", "With spin–orbit coupling a gap in r²SCAN is usually too narrow, so it needn't be nearer the real one than the gap without."], "caution": "Some of these results are doubtful; see the notes after them.", "values": {"magnetic_order": "antiferromagnetic", "kind_of_order_is_decided_in_this_method": true, "net_moment_μB_per_formula_unit": 0.0, "site_moments_μB": {"Am": [5.46, -5.46]}, "with_spin_orbit": {"sizes_of_spin_moments_μB": {"Am": 5.29}}, "without_it_on_the_same_k_points": {"sizes_of_spin_moments_μB": {"Am": 5.46}}, "list_of_orders": [{"order": "spins opposed in all of the Am–Am pairs at 3.92 Å, half at 6.17 Å and none at 7.34 Å", "energy_meV_per_magnetic_atom": -2.3}, {"order": "the ground state's order (spins opposed in all of the Am–Am pairs at 3.92 Å, all at 6.17 Å and none at 7.34 Å)", "energy_meV_per_magnetic_atom": -2.2}, {"order": "spins opposed in all of the Am–Am pairs at 3.92 Å, none at 6.17 Å and all at 7.34 Å", "energy_meV_per_magnetic_atom": -2.2}, {"order": "spins opposed in all of the Am–Am pairs at 3.92 Å, half at 6.17 Å and all at 7.34 Å", "energy_meV_per_magnetic_atom": -2.1}, {"order": "parallel spins", "energy_meV_per_magnetic_atom": 0}]}, "structure": {"cell": {"a": 6.509, "b": 6.037, "c": 7.337, "beta": 112.93}, "sites": [["Rb", "2e", 0.0799, 0.25, 0.2186], ["Be", "2e", 0.7683, 0.25, 0.5339], ["Am", "2e", 0.3891, 0.25, 0.8174], ["F", "2e", 0.5596, 0.25, 0.5837], ["F", "2e", 0.9818, 0.25, 0.7279], ["F", "4f", 0.2306, 0.543, 0.591], ["F", "4f", 0.3147, 0.5029, 0.0306]], "relaxed_in": "r²SCAN", "starting_structure": "a guess, made by putting other elements into another crystal's structure, with its cell estimated from like compounds, by learned potentials and a fit to DFT's volumes"}, "ground_state": {"method": "r²SCAN", "program": "dft", "energy_above_hull_meV_per_atom": 0}, "notes_on_the_results": {"notes": ["By their coarse meshes of k-points, the list's energies can be several meV off.", "Spins are opposed in all of the Am–Am pairs at 3.92 Å. The spins form alternating (010) layers, 3.0 Å apart.", "This is the lowest state found from 12 collinear starts. The list's distances and energies, per Am, are from rougher runs with fewer k-points, on the structure relaxed from parallel spins. With the full k-points, and relaxed only where that promised a gain, this state lies 2.2 meV per Am below parallel spins. Relaxing this order promised next to no gain, so its structure is the one to which the parallel start relaxed. The list leaves out further states, from −1.1 up."]}}